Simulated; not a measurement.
{"material": "amorphous Ge₅₀As₁₇Se₂₄Te₉", "nominal_atomic_percent": {"As": 17.0, "Ge": 50.0, "Se": 24.0, "Te": 9.0}, "how_its_cells_were_made": "A learned potential (a NEP) cooled 6 melts of about 100 atoms (starting temperature 1200 K) at 0.7 K/ps, under 0.3 GPa, and another, PET-MAD, annealed them. VASP, in r²SCAN+rVV10 without spin, then relaxed each glass's atoms and volume at 0 K. The melts were cooled under a load, which was chosen to bring six trial glasses near their measured densities. So fast a quench leaves more disorder than a real glass has, and the composition may really crystallise or unmix.", "cell": "Number 6 of 6. One cell's values scatter about the glass's.", "atoms_in_the_cell": {"As": 18, "Ge": 52, "Se": 25, "Te": 9}, "structure": {"method": "A learned potential's quench, last relaxed in r²SCAN+rVV10 by our DFT code.", "cubic_cell_side_angstrom": 13.965, "positions_angstrom": {"As": [[3.6, 12.37, 12.89], [10.95, 6.27, 4.33], [2.29, 2.95, 0.05], [3.35, 7.75, 8.98], [6.87, 8.41, 0.53], [7.55, 1.84, 1.73], [11.87, 6.1, 12.67], [3.5, 0.67, 9.98], [4.92, 0.52, 12.92], [3.39, 8.95, 3.09], [5.68, 4.45, 0.55], [11.55, 1.25, 2.39], [3.54, 11.63, 5.02], [4.64, 12.71, 8.92], [3.09, 6.88, 1.83], [10.51, 8.15, 13.04], [3.69, 9.84, 6.86], [10.69, 6.52, 6.77]], "Ge": [[11.9, 6.14, 10.06], [0.33, 4.09, 1.07], [7.2, 11.22, 3.43], [5.75, 0.21, 1.26], [0.49, 4.83, 3.43], [10.71, 11.86, 10.93], [3.39, 5.81, 5.81], [13.28, 6.96, 3.82], [1.96, 13.1, 11.16], [7.73, 8.77, 2.86], [13.51, 8.14, 1.68], [13.18, 11.12, 4.24], [2.91, 5.09, 3.52], [8.61, 10.39, 10.21], [4.76, 11.34, 10.98], [12.42, 2.61, 0.56], [6.84, 13.72, 9.45], [7.69, 1.15, 4.16], [2.81, 8.15, 5.35], [5.51, 6.67, 1.64], [0.47, 7.73, 5.86], [4.8, 4.2, 7.21], [2.15, 12.9, 6.66], [10.12, 8.45, 3.42], [10.68, 4.23, 13.87], [5.34, 6.13, 9.51], [0.0, 13.7, 12.67], [8.54, 6.73, 13.68], [10.77, 13.08, 8.12], [7.3, 4.92, 12.16], [12.4, 0.91, 6.85], [9.3, 1.59, 7.48], [9.46, 0.35, 1.53], [5.54, 1.08, 5.6], [11.28, 9.07, 1.24], [3.81, 3.36, 1.96], [2.03, 6.61, 12.52], [12.65, 12.98, 2.31], [1.08, 5.41, 6.71], [11.95, 4.57, 7.96], [8.31, 5.77, 6.95], [2.17, 0.98, 7.98], [8.22, 5.15, 9.44], [1.44, 6.73, 10.11], [1.62, 10.8, 7.78], [11.48, 11.54, 0.66], [0.03, 6.34, 0.01], [7.3, 13.91, 11.96], [3.65, 4.78, 12.98], [9.81, 8.77, 7.81], [4.2, 8.94, 10.93], [8.02, 4.73, 4.64]], "Se": [[6.21, 7.73, 11.3], [3.0, 2.56, 6.44], [6.22, 7.21, 3.94], [13.39, 8.04, 10.0], [5.8, 3.66, 4.96], [10.04, 3.42, 9.05], [13.9, 1.16, 8.76], [9.51, 5.43, 1.58], [4.47, 4.13, 10.83], [1.09, 4.64, 9.0], [8.29, 12.05, 8.34], [5.94, 11.81, 1.52], [6.87, 1.74, 8.04], [10.61, 0.2, 10.28], [13.6, 9.78, 6.82], [12.71, 11.51, 12.51], [7.0, 11.4, 11.92], [1.47, 10.93, 10.19], [13.67, 3.79, 5.47], [2.79, 8.83, 12.86], [9.46, 12.59, 13.86], [12.61, 1.65, 12.33], [9.43, 2.59, 5.17], [11.92, 11.11, 9.03], [9.67, 7.09, 10.05]], "Te": [[3.95, 0.94, 3.06], [6.04, 11.98, 5.67], [9.02, 2.87, 12.48], [7.22, 8.17, 7.1], [1.25, 10.12, 2.02], [0.92, 13.76, 1.12], [9.28, 12.91, 3.83], [10.57, 10.18, 5.32], [0.16, 13.61, 5.12]]}}, "density": {"method": "The volume that VASP's r²SCAN+rVV10 gave after the learned potential's quench.", "known_error": "It was about 4% under the measured density in 32 chalcogenide glasses and films.", "g_per_cm3": 5.03}, "thermal_conductivity": {"method": "Calculated by the harmonic theory of Allen and Feldman, in r²SCAN+rVV10 without spin, by our plane-wave PAW DFT code. That relaxed the cell's atoms again at its volume, to 0.003 eV/Å, and found its force constants by perturbation theory, at 300 eV and Γ. They were interpolated to 4×4×4 wavevectors. The long-ranged forces of the Born charges are left out in this cell, where the filled and empty levels at that k-point, which may be a defect's, lie within 0.5 eV, and the levels there are smeared by 0.05 eV. A mode's diffusivity sums its couplings to the others by the heat flux, and we gave that sum's delta function a Gaussian's standard deviation of 0.44 meV, which is four spacings of the lower half of the modes. The modes have Bose–Einstein statistics, and the structure is frozen at every temperature. Anharmonicity, the long free paths of sound waves, any electrons' heat and a film's interfaces are left out.", "known_error": "It usually reads low, and it failed its check on changes. For about 35 chalcogenide glasses and films at room temperature, it gave a median of about 0.75 of the measured value, and 0.6 to 1.15 for eight in ten. Most bulk selenides read about 0.7, as did Ge₂Sb₂Te₅, the best-measured film, while one laboratory's films and two Te-rich glasses mostly read high. It followed the changes among bulk Ge–Ga–Se glasses, but among like tellurides it did worse than assuming none. Other temperatures are unchecked, and many such glasses soften or crystallise below 600 K.", "at_300_k_w_per_m_k": 0.201, "along_x_y_and_z_at_300_k_w_per_m_k": [0.219, 0.177, 0.208], "by_temperature_w_per_m_k": {"100 K": 0.178, "150 K": 0.191, "200 K": 0.197, "250 K": 0.199, "300 K": 0.201, "400 K": 0.203, "500 K": 0.203, "600 K": 0.204}}, "run_times": ["r²SCAN+rVV10 relaxation, perturbation theory and Allen–Feldman sums in our DFT code (104 atoms): 906 s on 16 vCPUs (AMD EPYC)."]}